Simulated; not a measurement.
{"formula": "BaYAgSe3", "space_group": "Cmcm", "property": "infrared spectrum", "method": {"name": "r²SCAN+rVV10, from the harmonic vibrations at Γ and the Born charges, with the response to a field in r²SCAN", "program": "dft", "known_error": "In our tests of r²SCAN on 200 measured infrared and Raman lines of 41 crystals, half of the frequencies were within 1.6% and nine in ten within 7%, soft ones worst, but no intensity was compared with a measurement."}, "notes": ["By symmetry, the optical modes are 5Ag + 4B1g + B2g + 5B3g, seen in Raman spectra alone; 6B1u + 6B2u + 4B3u, seen in infrared spectra alone; and 2Au, seen in neither.", "The lines are at their harmonic, transverse frequencies. Stability away from Γ wasn't calculated. Only some are described one by one, mostly the strongest. Intensities are areas, averaged over directions and for a mole of the formula as it's written. A relative one has the largest as 100, and is null where symmetry forbids the line. Brackets give the direction of the field that is absorbed. Only the main shares of the kinetic energy are given. A line with no motion named may still stretch bonds.", "The remaining notes are on the crystal's structure and ground state.", "r²SCAN+rVV10 puts Cu's and Ag's filled d levels too high, so such a compound's gap is typically 0.6 to 1.1 eV too narrow, and can close."], "values": {"infrared_active_lines": 16, "strongest_line_cm-1": 130, "its_intensity_km_per_mol": 455, "total_intensity_km_per_mol": 1344, "highest_polar_longitudinal_frequency_cm-1": 214, "lines": [{"frequency_cm-1": 48, "symmetry": "B1g", "relative_intensity": null, "raman_active": true, "kinetic_energy": "Ag 53%, Ba 27%, Se 20%"}, {"frequency_cm-1": 81, "symmetry": "B1u (∥ c)", "relative_intensity": 5, "raman_active": false, "kinetic_energy": "Se 49%, Ba 20%, Y 18%"}, {"frequency_cm-1": 88, "symmetry": "B1u (∥ c)", "relative_intensity": 10, "raman_active": false, "kinetic_energy": "Se 32%, Ag 29%, Y 21%"}, {"frequency_cm-1": 102, "symmetry": "B2u (∥ b)", "relative_intensity": 35, "raman_active": false, "kinetic_energy": "Ba 68%, Se 27%"}, {"frequency_cm-1": 130, "symmetry": "B3u (∥ a)", "relative_intensity": 100, "raman_active": false, "kinetic_energy": "Y 56%, Se 41%"}, {"frequency_cm-1": 150, "symmetry": "B1u (∥ c)", "relative_intensity": 79, "raman_active": false, "kinetic_energy": "Y 54%, Se 38%"}, {"frequency_cm-1": 165, "symmetry": "B1u (∥ c)", "relative_intensity": 13, "raman_active": false, "kinetic_energy": "Y 50%, Se 49%"}, {"frequency_cm-1": 173, "symmetry": "B3u (∥ a)", "relative_intensity": 11, "raman_active": false, "kinetic_energy": "Se 79%, Ag 19%", "motion": "stretches Ag–Se"}, {"frequency_cm-1": 183, "symmetry": "B2u (∥ b)", "relative_intensity": 29, "raman_active": false, "kinetic_energy": "Y 70%, Se 26%"}, {"frequency_cm-1": 196, "symmetry": "B2u (∥ b)", "relative_intensity": 5, "raman_active": false, "kinetic_energy": "Se 44%, Y 44%", "motion": "stretches Ag–Se"}], "all_absorbing_lines_cm-1": [49, 62, 81, 82, 84, 88, 102, 130, 138, 150, 165, 165, 173, 183, 185, 196], "their_relative_intensities": [2, 0, 5, 0, 1, 10, 35, 100, 0, 79, 5, 13, 11, 29, 0, 5]}, "structure": {"cell": {"a": 4.252, "b": 14.1, "c": 10.679}, "sites": [["Ag", "4c", 0, 0.4683, 0.25], ["Ba", "4c", 0, 0.7504, 0.25], ["Y", "4a", 0, 0, 0], ["Se", "4c", 0, 0.0787, 0.25], ["Se", "8f", 0, 0.3629, 0.0494]], "relaxed_in": "r²SCAN+rVV10", "starting_structure": "a measured one from the Crystallography Open Database"}, "ground_state": {"method": "r²SCAN+rVV10", "program": "dft", "energy_above_hull_meV_per_atom": 0, "magnetic_order": "none"}, "notes_on_the_results": {"notes": ["The Born charges, as means over directions and each element's atoms, are 0.57 for Ag, 2.94 for Ba, 3.74 for Y and −2.42 for Se."]}, "run_times": {"this_property": ["r²SCAN+rVV10 finite-difference Γ-point phonons with their ground state (12 atoms, 81 k-points): 7.5 min on 16 vCPUs (Intel Xeon).", "r²SCAN DFPT permittivity and Born charges with their ground state (12 atoms, 81 k-points, 768-point k-mesh for the field's response in a reduced basis): 7.2 min on 16 vCPUs (AMD EPYC).", "Together these used 3.9 vCPU-hours."]}}